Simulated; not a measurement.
{"formula": "GeSe2", "space_group": "Fdd2", "property": "lattice thermal conductivity", "of": {"temperature_K": 300}, "method": {"name": "the phonons' Boltzmann equation with three-phonon, four-phonon and isotope scattering, and wave-like tunnelling between branches, on forces from r²SCAN+rVV10", "program": "The DFT code, phono3py 4.13 and FourPhonon 1.3, with our own scripts for the force constants", "known_error": "In our test of r²SCAN near 300 K on 7 crystals with such strongly damped phonons, it was typically a factor of 1.4 from the measured value, and mostly too low."}, "notes": ["The conductivity is a mean over directions, for the perfect lattice as it is at 0 K, whether or not that survives to this temperature.", "The force constants were fitted to the forces in 78 randomly displaced supercells, with Born charges found by perturbation theory with r²SCAN.", "The strongest bonds set the cubic forces' share, which says little of a loosely held atom.", "The carriers' medians are weighted by the heat that each mode carries, and that of the free path needn't be the product of the other two. These medians follow whichever modes still carry the heat, so more scattering can raise them.", "The carriers' speed along a direction is only its part that way, and the figures that name no direction are of the mean.", "Branches are counted from the lowest at each wavevector.", "The phonons' mesh has 420 wavevectors, and a listed mode's share of the heat is that of all its equivalent wavevectors together. The modes nearest Γ also stand for the longer waves that the mesh misses, so their shares, and those of the lowest frequencies, depend on the mesh. The four-phonon rates are sampled at random, so the lifetime and share of a mode that is scattered mostly that way can be far off.", "Tunnelling between branches is in the conductivity, and is left out of the shares of the heat and of the medians. Tunnelling isn't calculated again for any figure in grains, with one isotope or without four-phonon scattering.", "The grains' walls are taken to scatter every phonon.", "Wavevectors q are in the reciprocal axes of the conventional cell.", "The remaining notes are on the crystal's structure and ground state.", "The gap in r²SCAN+rVV10 is typically 20 to 30% too narrow, by our tests."], "caution": "Some of these results are doubtful; see the notes after them.", "values": {"conductivity_W_per_m_K": 0.48, "conductivity_by_axis_W_per_m_K": {"a": 0.62, "b": 0.52, "c": 0.29}, "isotopically_pure_conductivity_W_per_m_K": 0.49, "conductivity_in_100_nm_grains_W_per_m_K": 0.43, "lattice_thermal_diffusivity_mm2_per_s": 0.36, "isochoric_heat_capacity_MJ_per_m3_K": 1.33, "heat_carriers": {"median_free_path_nm": 4.1, "median_speed_km_per_s": 1.1, "median_lifetime_ps": 4.0, "percent_of_heat_capacity_that_carries_half_the_heat": 1.9}, "heat_carriers_along_the_best_direction": {"median_speed_km_per_s": 0.95, "median_lifetime_ps": 4.0, "percent_of_heat_capacity_that_carries_half_the_heat": 1.3}, "heat_carriers_along_the_worst_direction": {"median_speed_km_per_s": 0.79, "median_lifetime_ps": 6.3, "percent_of_heat_capacity_that_carries_half_the_heat": 0.33}, "frequency_below_which_heat_is_carried_cm-1": {"50%": 37, "90%": 145}, "percent_of_heat_by_frequency_cm-1": {"0 to 25": 44, "25 to 50": 13, "50 to 75": 7, "75 to 100": 6, "100 to 125": 9, "125 to 150": 13, "150 to 175": 2, "175 to 200": 0, "200 to 225": 1, "over 225": 4}, "percent_of_heat_by_branch": {"1": 17, "2": 18, "3": 11, "4": 1, "5": 2, "6": 2, "7 to 54": 49}, "modes_that_carry_the_most_heat": [{"branch": 1, "at": "q = (1/5, 0, 0)", "equivalent_wavevectors": 2, "frequency_cm-1": 9, "speed_km_per_s": 1.7, "lifetime_ps": 74, "percent_of_heat": 4.2}, {"branch": 3, "at": "q = (0, 1/3, 1/7)", "equivalent_wavevectors": 4, "frequency_cm-1": 19, "speed_km_per_s": 2.4, "lifetime_ps": 13, "percent_of_heat": 2.8}, {"branch": 1, "at": "q = (1/5, 0, 1/7)", "equivalent_wavevectors": 4, "frequency_cm-1": 12, "speed_km_per_s": 1.5, "lifetime_ps": 30, "percent_of_heat": 2.3}, {"branch": 2, "at": "q = (0, 1/3, 0)", "equivalent_wavevectors": 2, "frequency_cm-1": 8, "speed_km_per_s": 1.4, "lifetime_ps": 74, "percent_of_heat": 2.2}, {"branch": 1, "at": "q = (0, 1/3, 0)", "equivalent_wavevectors": 2, "frequency_cm-1": 6, "speed_km_per_s": 1.2, "lifetime_ps": 98, "percent_of_heat": 2.1}, {"branch": 3, "at": "q = (0, 0, 1/7)", "equivalent_wavevectors": 2, "frequency_cm-1": 15, "speed_km_per_s": 2.1, "lifetime_ps": 18, "percent_of_heat": 2.0}, {"branch": 2, "at": "q = (1/5, 0, 1/7)", "equivalent_wavevectors": 4, "frequency_cm-1": 12, "speed_km_per_s": 1.3, "lifetime_ps": 31, "percent_of_heat": 1.9}, {"branch": 2, "at": "q = (1/5, 1/3, 0)", "equivalent_wavevectors": 4, "frequency_cm-1": 15, "speed_km_per_s": 1.8, "lifetime_ps": 19, "percent_of_heat": 1.9}], "heat_capacity_weighted_anharmonic_linewidth_percent_of_frequency": 4.0, "that_linewidth_without_four_phonon_scattering_percent": 2.1, "cubic_forces_at_classical_thermal_displacements_percent_of_harmonic": 18, "four_phonon_percent_of_heat_carrying_phonons_scattering": 26, "tunnelling_percent_of_conductivity": 30}, "structure": {"cell": {"a": 12.382, "b": 23.671, "c": 7.163}, "sites": [["Ge", "8a", 0, 0, 0], ["Ge", "16b", 0.1235, 0.1383, -0.0163], ["Se", "16b", 0.0484, 0.0746, 0.2051], ["Se", "16b", 0.0579, 0.1288, 0.6748], ["Se", "16b", 0.0866, 0.2306, 0.0891]], "relaxed_in": "r²SCAN+rVV10", "starting_structure": "a calculated one from the Materials Project"}, "ground_state": {"method": "r²SCAN+rVV10", "program": "dft", "energy_above_hull_meV_per_atom": 11, "magnetic_order": "none"}, "notes_on_the_results": {"notes": ["The conductivity would be 39% higher without four-phonon scattering, and 4% higher in the relaxation-time approximation.", "Our own correction for the longest sound waves, which phono3py's mesh samples poorly, gives 8% of the conductivity.", "At 300 K its phonons are strongly damped. Heat then also shifts their frequencies, which is left out, and can change the value by a third or more.", "In its harmonic spectrum, by frozen waves, a mode at Γ or on the zone's boundary is too soft, beside the calculation's noise, to be sure of its frequency or that it's real.", "The remaining notes are on the crystal's structure and ground state.", "The crystal lies 11 meV per atom above another structure of this formula, one from the Materials Project in space group I-42d."]}, "run_times": {"this_property": ["Drawing of randomly displaced supercells: 2 s on 4 vCPUs (Intel Xeon).", "r²SCAN+rVV10 single point, 82 runs: from 13 s (54 atoms, 6 k-points) to 57 s (90 atoms, 6 k-points) on 16 vCPUs, summing to 48 min.", "r²SCAN DFPT permittivity and Born charges with their ground state (18 atoms, 32 k-points, 32-point k-mesh for the density and further k-points of its own for the field's response): 3.3 min on 4 vCPUs (AMD EPYC 9R45).", "phono3py and FourPhonon, phonon Boltzmann transport with three-phonon scattering and randomly sampled four-phonon processes, after a fit of force constants to given forces (18 atoms, 420 three-phonon q-points): 4.2 min on 16 vCPUs (AMD EPYC).", "Together these used 14 vCPU-hours."]}}